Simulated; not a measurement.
{"formula": "LiNpHfS4", "space_group": "Imma", "property": "band gap", "method": {"name": "HSE06, without phonons or spin–orbit coupling", "program": "dft", "known_error": "We have no test on such magnets, and in our tests on four magnetic dioxides of actinides HSE06 missed the measured gap by 0.3 eV on average."}, "notes": ["HSE06 with spin–orbit coupling isn't set up here for magnets.", "Spin–orbit coupling, which is left out, splits a partly filled f shell, and may change this gap markedly.", "The remaining notes are on the crystal's structure and ground state.", "A partly filled 5f shell has several states in r²SCAN, and a calculation can end in one that is up to 0.1 eV per atom above the lowest, with another gap and another ranking of the magnetic orders.", "The ground state's moments on neptunium are the spins alone, without the orbital moments that spin–orbit coupling brings. The real moments on neptunium, and their order, may be quite different, or they may vanish.", "r²SCAN puts the filled 5f levels of neptunium too high and the empty ones too low, which can close a gap, and then makes its magnetic order unreliable.", "r²SCAN can give a metal moments that are too large, or that the real one lacks, and can choose the wrong order."], "caution": "The crystal's structure or ground state is in some doubt; see the notes after the results.", "structure": {"cell": {"a": 7.489, "b": 8.093, "c": 11.068}, "sites": [["Li", "4e", 0, 0.25, 0.6222], ["Np", "4a", 0, 0, 0], ["Hf", "4c", 0.25, 0.25, 0.25], ["S", "8h", 0, 0.0305, 0.2519], ["S", "8i", 0.2509, 0.25, 0.0206]], "relaxed_in": "r²SCAN", "starting_structure": "a calculated one from the Alexandria database"}, "values": {"band_gap_eV": 0.6, "gap_type": "direct", "valence_top_at": "Γ", "conduction_bottom_at": "Γ", "least_direct_gap_eV": 0.6, "band_gap_with_spin_orbit_eV": null}, "ground_state": {"method": "r²SCAN", "program": "dft", "energy_above_hull_meV_per_atom": 35, "band_gap_eV": 0.0, "band_gap_with_spin_orbit_eV": 0.0, "magnetic_order": "ferromagnetic", "kind_of_order_is_decided_in_this_method": false}, "notes_on_the_results": {"notes": ["Both edges belong to the majority spin.", "The structure was relaxed as a metal's, since r²SCAN leaves it no gap.", "The remaining notes are on the crystal's structure and ground state.", "The magnetic order is undecided, since the lowest states are too close to rank with confidence.", "The ground state's bands, in r²SCAN, touch or overlap only slightly, and that functional can close a real gap.", "Spin–orbit coupling takes the ground state's density of states at the Fermi level from 0.04 to 0.07 per eV per atom."]}, "run_times": {"this_property": ["HSE06 single point with band energies, 2 runs (14 atoms, 48 k-points, spin-polarised): 9.3 min (bands at 4 k-points) and 9.8 min (bands at 7 k-points) on 16 vCPUs (Intel Xeon).", "HSE06 single point with band energies (14 atoms, 48 k-points, bands at 7 k-points, spin-polarised): 3.6 min on 32 vCPUs (AMD EPYC).", "PBEsol+U single point, 2 runs (14 atoms, 2×2×2 k-mesh, spin-polarised): 5 to 12 s each on 4 vCPUs (AMD EPYC).", "PBEsol+U search for the lowest filling of the orbitals (14 atoms, 2×2×2 k-mesh, spin-polarised, light settings): 19 s on 4 vCPUs (AMD EPYC).", "Together these used 7.1 vCPU-hours."]}}